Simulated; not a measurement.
{"formula": "K2AgAsBr6", "space_group": "R-3", "property": "electric field gradients and quadrupole couplings", "method": {"name": "r²SCAN+rVV10", "program": "dft", "known_error": "In our tests on 74 crystals, 83 quadrupole couplings of various elements lay typically 10% from the measured ones, and within 25% four times in five, though small ones can be far off."}, "notes": ["The gradients are for atoms at rest. Vzz is the tensor's principal value of largest size. A coupling is the size of eQVzz/h, for the isotope's tabulated quadrupole moment Q (Stone, IAEA, INDC(NDS)-0833, 2021).", "The remaining notes are on the crystal's structure and ground state.", "r²SCAN+rVV10 puts Cu's and Ag's filled d levels too high, so such a compound's gap is typically 1 to 2 eV too narrow, and can close."], "structure": {"cell": {"a": 7.643, "c": 17.87}, "sites": [["K", "6c", 0, 0, 0.2491], ["Ag", "3a", 0, 0, 0], ["As", "3b", 0, 0, 0.5], ["Br", "18f", 0.0133, 0.4352, 0.2505]], "relaxed_in": "r²SCAN+rVV10", "starting_structure": "a calculated one from the Alexandria database"}, "values": {"sites": {"K": {"Vzz_1e21_V_per_m2": 0.93, "asymmetry": 0.0, "isotope": "39K", "quadrupole_coupling_size_MHz": 1.35, "highest_NQR_line_MHz": 0.675}, "Ag": {"Vzz_1e21_V_per_m2": 0.89, "asymmetry": 0.0}, "As": {"Vzz_1e21_V_per_m2": -0.22, "asymmetry": 0.0, "isotope": "75As", "quadrupole_coupling_size_MHz": 1.65, "highest_NQR_line_MHz": 0.825}, "Br": {"Vzz_1e21_V_per_m2": 34.3, "asymmetry": 0.03, "Vzz_axis": "towards a neighbouring As", "isotope": "79Br", "quadrupole_coupling_size_MHz": 256, "highest_NQR_line_MHz": 128}}}, "ground_state": {"method": "r²SCAN+rVV10", "program": "dft", "energy_above_hull_meV_per_atom": 15, "magnetic_order": "none"}, "notes_on_the_results": {"notes": ["Among the atoms of Br, Vzz lies along 3 different directions.", "By Löwdin's projections, Br's p orbital along the axis of Vzz holds 1.60 electrons, and the two across it 1.94 each on average. These counts move charge from anions to cations, so they compare only between sites with like neighbours, and to about 0.03 electron. In our tests such counts followed large changes of a gradient, but not always those of about 10%.", "The remaining notes are on the crystal's structure and ground state.", "The crystal's relaxation began in space group R3 with 10 atoms in the primitive cell, and ended within 0.03 Å of the higher symmetry of space group R-3."]}, "run_times": {"this_property": ["r²SCAN+rVV10 single point with electric field gradients (10 atoms, 5×5×5 k-mesh): 26 s on 4 vCPUs (Intel Xeon).", "r²SCAN+rVV10 single point (10 atoms, 5×5×5 k-mesh): 40 s on 4 vCPUs (Intel Xeon).", "Together these used 4.4 vCPU-minutes."]}}